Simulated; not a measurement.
{"formula": "MgAuO2", "space_group": "P-1", "property": "elastic stiffness", "method": {"name": "r²SCAN, from the stresses under strains of about 1% with the atoms relaxed, at 0 K", "program": "dft", "known_error": "In our tests of r²SCAN on semiconductors and insulators without moments, the bulk modulus was typically 6% from the measured one (167 crystals), and the shear modulus 4%, mostly too high (57)."}, "notes": ["The constants are the independent ones, in Voigt's notation, with x along a and y in the plane of a and b.", "The first three moduli are a polycrystal's, as Hill's means of Reuss's and Voigt's bounds, and they give the sound speeds and the Debye temperature. The hydrostatic bulk modulus is a single crystal's, in the limit of zero pressure. The minimum conductivity is Cahill's estimate of what vibrations alone would carry in the same solid fully disordered, at high temperature, and isn't the crystal's.", "An elastically stable crystal can still have unstable vibrations.", "The values leave out spin–orbit coupling.", "The remaining notes are on the crystal's structure and ground state.", "In our tests on compounds of Rh, Ir, Pd, Pt or Au with oxygen or a halogen, the gap in r²SCAN was typically 30 to 50% narrower than HSE06's, which may itself be too wide."], "caution": "Some of these results are doubtful; see the notes after them.", "structure": {"cell": {"a": 3.846, "b": 5.189, "c": 5.829, "alpha": 110.08, "beta": 108.49, "gamma": 97.76}, "sites": [["Mg", "2i", 0.1993, 0.7689, 0.4955], ["Au", "1a", 0, 0, 0], ["Au", "1e", 0.5, 0.5, 0], ["O", "2i", 0.1258, 0.6521, 0.7833], ["O", "2i", 0.3677, 0.2024, 0.6329]], "relaxed_in": "r²SCAN", "starting_structure": "a calculated one from the Alexandria database"}, "values": {"bulk_modulus_GPa": 135, "shear_modulus_GPa": 50.3, "young_modulus_GPa": 134, "poisson_ratio": 0.33, "elastically_stable": true, "elastic_constants_GPa": {"C11": 162, "C12": 130, "C13": 109, "C22": 200, "C23": 102, "C33": 233, "C44": 66.2, "C55": 56.5, "C66": 88.2, "C14": 18.1, "C15": -22.3, "C16": -9.5, "C24": 29.5, "C25": -22.7, "C26": -29.8, "C34": 23.3, "C35": -15.0, "C36": -34.1, "C45": -25.6, "C46": -15.9, "C56": 22.9}, "density_g_per_cm3": 8.44, "hydrostatic_bulk_modulus_GPa": 128, "bulk_modulus_bounds_GPa": [128, 142], "shear_modulus_bounds_GPa": [41.4, 59.2], "universal_anisotropy_index": 2.3, "bulk_over_shear_modulus": 2.68, "young_moduli_along_x_y_z_GPa": [62.5, 87.7, 148], "linear_compressibilities_along_x_y_z_per_TPa": [3.26, 2.4, 2.19], "longitudinal_sound_speed_km_per_s": 4.89, "transverse_sound_speed_km_per_s": 2.44, "mean_sound_speed_km_per_s": 2.74, "debye_temperature_K": 352, "minimum_lattice_thermal_conductivity_W_per_m_K": 1.0}, "ground_state": {"method": "r²SCAN", "program": "dft", "energy_above_hull_meV_per_atom": 84, "magnetic_order": "none"}, "notes_on_the_results": {"notes": ["The crystal is so anisotropic that its polycrystal's shear modulus, and what follows from that, is only a rough guide.", "The remaining notes are on the crystal's structure and ground state.", "Another structure of this formula, one from the Materials Project in space group Cmmm, lies 18 meV per atom below the crystal."]}, "run_times": {"this_property": ["r²SCAN relaxation in a fixed cell for the elastic constants, 12 runs (8 atoms, 200 k-points, 4 steps): 5 to 25 s each on 16 vCPUs, summing to 2.0 min."]}}